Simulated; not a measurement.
{"formula": "CaBi6V4O20", "space_group": "P-1", "property": "point defect", "of": {"defect": "Li on Ca's site"}, "method": {"name": "r²SCAN supercell at one k-point, searched from several starting structures in PBEsol, corrected for its size, and set against HSE06's band edges", "program": "VASP 6.6.1, with our DFT code for the band edges and the permittivity, and pydefect 0.10.1 for the correction", "known_error": "Twenty-four acceptors' levels were 0.26 eV from measured ones on average, and mostly too deep; formation energies were 0.5 eV off for Schottky and Frenkel pairs, nearly all in halides, and a like calculation of neutral oxygen vacancies was 0.8 eV off."}, "notes": ["Charges from +1 to −1 were calculated, in a supercell of 93 atoms whose images lie 10.5 Å apart. There, at one mean-value k-point, away from Γ, VASP relaxed ten defect structures with PBEsol, and then, with r²SCAN, the best at each charge that the defect held. A relaxation stops, often at its first step in the second functional, once it is predicted to gain under 4 meV more in the first or 8 meV in the second, and that gain is counted. One that runs out of steps may have up to 50 meV left. The size correction (after Kumagai and Oba) uses a static permittivity of 23 to 79 by axis.", "This Li has no valence electron left to give once the defect's charge is −1, so at +1 the further holes are on the host's atoms. Only the nearest neighbours are listed, so longer bonds may be left out. In such a compound of Bi and V, HSE06's gap may be too wide as well as too narrow, and the levels' depths err with it. The edges' error also passes into the formation energies of charged states, and of those with a shallow or localised carrier.", "The remaining notes are on the crystal's structure and ground state.", "With spin–orbit coupling a gap in r²SCAN is usually too narrow, so it needn't be nearer the real one than the gap without."], "caution": "Some of these results are doubtful; see the notes after them.", "structure": {"cell": {"a": 7.069, "b": 7.882, "c": 9.441, "alpha": 106.35, "beta": 94.35, "gamma": 112.91}, "sites": [["Ca", "1a", 0, 0, 0], ["Bi", "2i", 0.1975, 0.7113, 0.6714], ["Bi", "2i", 0.3491, 0.1334, 0.5214], ["Bi", "2i", 0.4205, 0.7896, 0.0699], ["V", "2i", 0.0553, 0.2704, 0.7635], ["V", "2i", 0.3363, 0.3845, 0.2543], ["O", "2i", 0.0611, 0.8052, 0.4214], ["O", "2i", 0.0961, 0.2243, 0.2652], ["O", "2i", 0.1181, 0.8355, 0.1341], ["O", "2i", 0.1653, 0.5232, 0.8351], ["O", "2i", 0.2462, 0.1882, 0.7595], ["O", "2i", 0.3366, 0.9094, 0.8939], ["O", "2i", 0.3449, 0.2925, 0.0697], ["O", "2i", 0.3565, 0.6188, 0.3082], ["O", "2i", 0.4488, 0.9651, 0.6286], ["O", "2i", 0.4675, 0.6226, 0.6332]], "relaxed_in": "r²SCAN", "starting_structure": "a calculated one from the Materials Cloud three-dimensional crystals database, as copied in the data set Massive Atomic Diversity"}, "values": {"host_band_gap_eV": 3.98, "stable_charges": [1, -1], "further_charges_may_be_stable": true, "transition_levels": [{"charges": "+1/-1", "above_valence_band_eV": 0.48, "below_conduction_band_eV": 3.5}], "formation_energy_with_fermi_level_at_valence_band_top_eV": {"+1": 1.16, "-1": 2.12}, "formation_energy_with_fermi_level_in_mid_gap_eV": 0.13, "growth_for_these_energies": {"favours_the_defect": "most", "chemical_potentials_from_elements_at_0_K_eV": {"Li": -3.12, "Ca": -6.77}, "in_equilibrium_with": ["O₂ gas at 1000 K and 1 bar", "solid BiVO₄ from the Materials Project", "solid Bi₄V₂O₁₁ from the Materials Project", "solid Li₃VO₄ from the Materials Project"]}}, "ground_state": {"method": "r²SCAN", "program": "our DFT code", "energy_above_hull_meV_per_atom": 0, "magnetic_order": "none"}, "notes_on_the_results": {"notes": ["Aligned by the mean electrostatic potential, HSE06's valence-band top lies 0.47 eV below r²SCAN's, and its conduction-band bottom 0.43 eV above r²SCAN's, whose gap is 3.08 eV with the supercell's settings. These values leave out spin–orbit coupling, which narrows the ground state's gap by 0.16 eV. Unless it is said below, a deep level stays put while those edges move, so its depth changes by that edge's shift.", "The level (+1/−1) is where those two charges cross, but the charge 0 may be stable between them, since the search for a trapped hole found only one that has at most a quarter of its orbital on any one atom, and whose depth this method can't give. Such a carrier can still be a small polaron that one atom shares with its neighbours. By r²SCAN or r²SCAN+rVV10, with the self-interaction taken out, most that we examined had over two thirds of their orbital on seven atoms. The charge of +1 may not be stable at all, since the state at a charge of 0 may lie lower.", "At a charge of −1, it has 5 O at 2.04 to 2.50 Å, where Ca had 6 O at 2.36 to 2.49 Å (of which 2 O are now 3.25 to 3.28 Å away), and lies 0.8 Å off the site. At a charge of +1, it has 4 O at 1.97 to 2.16 Å, where Ca had 6 O at 2.36 to 2.49 Å (of which 2 O are now 2.78 to 3.20 Å away), and lies 0.6 Å off the site, and one O atom has moved 1.1 Å towards the defect's site, and two O have formed a bond of 1.49 Å.", "A known phase that wasn't calculated might rule that growth out.", "These further numbers aren't settled. A state at a charge of 0 isn't counted, since a carrier might trap itself more deeply. If it is counted, then by r²SCAN's own states, at +1, 0 and −1, the metastable (0/−1) lies 0.09 eV above the valence-band top. A carrier in a wide orbital is counted from its band edge there, and moves with it from r²SCAN to HSE06. The energy of a hole in a wide orbital depends on the cell. At its one k-point, the perfect crystal's highest filled level lies 0.05 eV below the valence-band top. At a charge of 0 the search for a trapped hole found one that is bound by 0.45 eV, but only 19% of it lies on its leading atom. The distortion that traps the hole costs 0.55 eV, so that its light would peak at 2.98 eV.", "O₂ is taken as no richer than at 1000 K and 1 bar, and all else is at 0 K. With the Fermi level less than 1.86 eV below the conduction-band bottom its energy is below zero, so it would form until it had pushed the Fermi level back.", "The remaining notes are on the crystal's structure and ground state.", "The ground state's band edges weren't searched for again with spin–orbit coupling, so its gap with that may be too wide.", "Without spin–orbit coupling, a wide gap in r²SCAN of an oxide of Bi is typically within about 10% of the measured edge of absorption."]}, "run_times": {"this_property": ["Our DFT code, r²SCAN single point (31 atoms, 24 k-points): 11 s on 16 vCPUs (AMD EPYC).", "Our DFT code, HSE06 single point with band energies (31 atoms, 18 k-points, bands at 4 k-points): 3.7 min on 16 vCPUs (AMD EPYC).", "Our DFT code, r²SCAN single point with band energies (31 atoms, 48 k-points, bands at 4 k-points): 14 s on 16 vCPUs (AMD EPYC).", "Our DFT code, r²SCAN DFPT Γ-point phonons, permittivity and Born charges with their ground state (31 atoms, 24 k-points, further k-points of its own for the field's response): 2.0 min on 16 vCPUs (AMD EPYC).", "Our DFT code, r²SCAN DFPT Γ-point phonons with their ground state (31 atoms, 100 k-points): 6.3 min on 16 vCPUs (AMD EPYC).", "pydefect, finite-size charge corrections, 22 runs: 2 to 6 s each on 4 vCPUs, summing to 71 s.", "Its runs, timed or not, include those on the perfect crystal, and any on an element, but not those behind its hull of competing phases."]}}